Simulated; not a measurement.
{"formula": "Lu2Co2Al", "space_group": "Immm", "property": "orbital make-up of the electronic states", "method": {"name": "r²SCAN, with Löwdin's projections of the states", "program": "our DFT code", "known_error": "In our tests on 61 crystals, our DFT code and VASP agreed within 0.05 eV on a centre and 1 point on a share nine times in ten, but another choice of orbitals often changes a share by 10 to 60% of itself, and typically moves a centre by 0.1 eV, or by 0.3 for an early metal's d and 0.7 for a metal's p."}, "notes": ["Our DFT code projects the states on free atoms' orbitals, made orthogonal by Löwdin's method, and our own script averages over energy, so counts and shares are approximate.", "A shell's centre is the mean energy of the middle 80% of its filled states, over all its element's atoms, and its marks are the means around their 10% and 90% points. Its count includes its share of the bonds, so a formally empty shell has one too.", "Energies are from the Fermi level, and states are counted down to −12 eV, or −17 for Lu 5d and Al 3p. A shell may have gaps between its marks, so its centre is a mean and needn't be a level. Weight in a distant band can pull a mark far out, and the centre too.", "Densities of states are of both spins, and are converged to about 5%, except beside narrow peaks and in dips. Those at the Fermi level are averaged over about 0.1 eV, so beside a steep edge they take in its tail.", "The rest of the states lies in shells that aren't named, such as most elements' outer s, or in no orbital, as between the atoms. Most metals' empty p shells aren't projected on, so their neighbours' counts and shares take in part of that weight.", "The d shell of Lu is wide enough to take in part of the neighbours' states, so its weight in the filled states and at the Fermi level can be too high.", "r²SCAN puts Lu's filled 4f levels too high, so their centre is too shallow.", "These states are calculated without spin–orbit coupling, which would split Lu 4f.", "The remaining notes are on the crystal's structure and ground state.", "r²SCAN can give a metal moments that are too large, or that the real one lacks, and can choose the wrong order."], "values": {"filled_shells": {"Lu 5d": {"electrons_per_atom": 2.2, "centre_eV": -2.33, "lower_mark_eV": -5.1, "upper_mark_eV": -0.5}, "Lu 4f": {"electrons_per_atom": 14.0, "centre_eV": -4.56, "lower_mark_eV": -4.6, "upper_mark_eV": -4.5}, "Co 3d": {"electrons_per_atom": 7.9, "centre_eV": -1.9, "lower_mark_eV": -3.2, "upper_mark_eV": -0.8}, "Al 3p": {"electrons_per_atom": 2.4, "centre_eV": -2.8, "lower_mark_eV": -5.0, "upper_mark_eV": -0.6}}, "states_at_the_fermi_level_per_eV_per_atom": 0.74, "mean_states_per_eV_per_atom_in_ranges_from_the_fermi_level": {"−1.5 to 0 eV": 1.05, "−0.3 to 0 eV": 0.69, "0 to 0.3 eV": 0.61, "0 to 1.5 eV": 0.8}, "shares_at_the_fermi_level_percent": {"Co 3d": 41, "Lu 5d": 32, "Al 3p": 15, "the rest": 11}, "states_at_the_fermi_level_per_eV_per_atom_of_its_element": {"Lu 5d": 0.6, "Lu 4f": 0.004, "Co 3d": 0.76, "Al 3p": 0.54}}, "structure": {"cell": {"a": 4.05, "b": 5.265, "c": 8.191}, "sites": [["Lu", "4i", 0, 0, 0.2941], ["Co", "4g", 0, 0.285, 0], ["Al", "2b", 0, 0.5, 0.5]], "relaxed_in": "r²SCAN", "starting_structure": "a calculated one, made by putting other elements into a structure from the Materials Project or the Crystallography Open Database and relaxing it with the learned potential PET-OMat"}, "ground_state": {"method": "r²SCAN", "program": "our DFT code", "energy_above_hull_meV_per_atom": 0, "magnetic_order": "antiferromagnetic"}, "notes_on_the_results": {"notes": ["Within 1.5 eV of the Fermi level the density of states, per eV and atom and averaged over about 0.1 eV, is highest (2.08) at the lower end of that range. Within 1.5 eV of the Fermi level it is lowest (0.52) at +0.25 eV."]}, "run_times": {"this_property": ["Our DFT code, r²SCAN single point with density of states (10 atoms, 294 k-points, 1,690-point k-mesh for the density of states, spin-polarised): 2.2 min on 16 vCPUs (Intel Xeon)."]}}